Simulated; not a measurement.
{"formula": "Sr3Ta2O8", "space_group": "C2/c", "property": "band gap under pressure", "method": {"name": "r²SCAN, from cells of slightly less and more volume with the shape and atoms relaxed, at 0 K", "program": "dft", "known_error": "In our tests of r²SCAN on nine mostly stiff crystals without moments, the gap's dE/d ln V was on average 1.0 eV from the measured one and its dE/dP 7 meV per GPa, though a soft crystal's error per GPa can be many times that."}, "notes": ["The slopes leave out spin–orbit coupling, which can change them.", "The remaining notes are on the crystal's structure and ground state.", "In a wide-gap oxide of Ti, V, Nb, Ta, Mo or W, the gap in r²SCAN is typically 0 to 15% below the measured edge of absorption, by our tests."], "caution": "Some of these results are doubtful; see the notes after them.", "structure": {"cell": {"a": 9.883, "b": 9.081, "c": 9.608, "beta": 112.71}, "sites": [["Sr", "4e", 0, 0.2392, 0.25], ["Sr", "8f", 0.1845, 0.0535, 0.0028], ["Ta", "8f", 0.0669, 0.3571, 0.6227], ["O", "8f", -0.0468, 0.4498, 0.0867], ["O", "8f", 0.0554, 0.1774, 0.521], ["O", "8f", 0.1199, 0.2914, 0.846], ["O", "8f", 0.231, 0.0882, 0.2969]], "relaxed_in": "r²SCAN", "starting_structure": "a calculated one from the Materials Project"}, "values": {"gap_slope_with_pressure_meV_per_GPa": -3.4, "gap_slope_with_log_volume_eV": 0.31, "least_direct_gap_slope_with_log_volume_eV": 0.39, "hydrostatic_bulk_modulus_GPa": 91.7}, "ground_state": {"method": "r²SCAN", "program": "dft", "energy_above_hull_meV_per_atom": 68, "band_gap_eV": 4.46, "band_gap_with_spin_orbit_eV": 4.44, "magnetic_order": "none"}, "notes_on_the_results": {"notes": ["With 2% less and more volume (steps of 0.02 in ln V), and the shape and atoms relaxed, the pressure changes by +1.88 and −1.78 GPa, which is a bulk modulus of 91.7 GPa. Each 1% of volume changes a by 0.54%, b by 0.11% and c by 0.27%, and the angles too.", "The r²SCAN gap changes by −7 meV when squeezed and by +6 meV when stretched, so dE/d ln V is 0.31 eV and dE/dP is −3.4 meV per GPa.", "The least direct gap changes by −7 meV when squeezed and by +8 meV when stretched, so its dE/d ln V is 0.39 eV and its dE/dP is −4.2 meV per GPa.", "A slope of under 1 eV in the volume is within the method's error, so even its sign is unsure.", "The remaining notes are on the crystal's structure and ground state.", "The crystal's relaxation moved far from the starting structure."]}, "run_times": {"this_property": ["r²SCAN relaxation in a fixed cell, 9 runs (26 atoms, 96 k-points): from 18 s (3 steps) to 36 s (4 steps) on 16 vCPUs, summing to 4.1 min.", "r²SCAN single point with band energies, 3 runs (26 atoms, 30 k-points, bands at 36 k-points): 11 to 12 s each on 16 vCPUs (AMD EPYC), summing to 34 s.", "Together these used 75 vCPU-minutes."]}}